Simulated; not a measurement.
{"formula": "LiSrScF6", "space_group": "P-31c", "property": "spin–orbit splittings at the band edges", "method": {"name": "r²SCAN with spin–orbit coupling", "program": "dft", "known_error": "In our tests on 11 semiconductors with no atom heavier than tellurium, r²SCAN's split-off energies were typically 5% under the measured ones (in Carrier and Wei, arXiv:cond-mat/0403409), while its gaps are usually too narrow, and its spin splittings have had only one test against measurement (Sakano et al., arXiv:1205.3005)."}, "notes": ["The bands, and so the gap, were made self-consistent with spin–orbit coupling, with no atom moved.", "The crystal has an inversion, which with time reversal keeps every level twofold, so no band's spins are split.", "Coordinates of k are in the reciprocal axes of the conventional cell.", "The remaining notes are on the crystal's structure and ground state.", "The gap of a halide in r²SCAN is typically 25 to 35% too narrow, by our tests."], "values": {"r²SCAN_gap_without_the_coupling_eV": 7.99, "r²SCAN_gap_with_the_coupling_eV": 7.98, "valence_top_at": "near k = (0.25, 0.17, 0.17)", "conduction_bottom_at": "near k = (0.36, 0.28, 0.44)", "valence_spin_splitting_meV": 0, "valence_spin_splitting_coefficient_α_eV_Å": 0, "conduction_spin_splitting_meV": 0, "conduction_spin_splitting_coefficient_α_eV_Å": 0}, "structure": {"cell": {"a": 5.274, "c": 10.509}, "sites": [["Li", "2c", "1/3", "2/3", 0.25], ["Sr", "2b", 0, 0, 0], ["Sc", "2d", "2/3", "1/3", 0.25], ["F", "12i", 0.0024, 0.3653, 0.6432]], "relaxed_in": "r²SCAN", "starting_structure": "a calculated one from the Alexandria database"}, "ground_state": {"method": "r²SCAN", "program": "dft", "energy_above_hull_meV_per_atom": 28, "magnetic_order": "none"}, "notes_on_the_results": {"notes": ["Without the coupling, neither edge is a threefold level that lies clear of the other bands, so no split-off energy is given."]}, "run_times": {"this_property": ["r²SCAN+SOC single point with band energies (18 atoms, 48 k-points, with a search for the band edges over many further k-points): 18 s on 16 vCPUs (Intel Xeon)."]}}